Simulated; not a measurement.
{"kind": "a ferroelectric domain wall's energy and its barrier to moving", "material": "ZnO", "phase": "wurtzite (P6₃mc), whose non-polar parent has flat hexagonal layers. That phase is assumed, and needn't be the stable one, nor switch in practice", "condition": "a bulk crystal strained across its polar axis, by −3% in both directions, with c relaxed, as in a film", "wall": "180° wall on (21-30), an IDB* with a kink every 2½ cells, whose step moves those kinks", "method": "Plane-wave PAW DFT at 0 K, with no applied field and no zero-point energy, in our DFT code, whose builds are named with the runs below. The main method is r²SCAN+rVV10, on whose forces the structures were relaxed. The periodic cell has 108 sites and two walls, and is 28 Å long. Its first two vectors are the single domain's, and its third was free, under that domain's own stress, so that the energies are enthalpies. The two domains were joined at a plane and relaxed, from 3 starts. The learned potential PET-MAD then relaxed 15 shaken or shifted copies of one wall, and found no other low form that passed our tests. The step is a climbing elastic band of 7 images, on which one wall moves by 1.02 Å to its next like place, everywhere at once. PET-MAD relaxed 4 starting paths, and DFT 1 of them, with steps that the potential proposed. All that was done again in r²SCAN and PBEsol, each from its own relaxed crystal. The values in LDA and HSE06 are single points on the main method's structures, stretched to each one's own lattice, which tend to agree better than separate relaxations would. Our DFT code's energies are on a 4×2×1 k-mesh through Γ, where the relaxations had it shifted, at a cutoff of 540 eV (510 in HSE06). Its search for lower electronic states was on for each of those points, which were closed shells, without spin. A real wall moves far more easily, by small nuclei and with the help of heat.", "numerical_checks": "In a few early wurtzites and PbTiO₃, VASP's wall energies and barriers on the same structures lay within 3% of these. In 19 walls a search three times as wide changed no energy by over 0.1%, and lowered no barrier by over 3.4 mJ/m² (7%). In short cells of 17 wurtzites and PbTiO₃ the RPA's wall energies lay 3 to 14% over r²SCAN's, and its barriers within 9%. In AgI, CuI and CuBr its energies were 25 to 290% higher, and its barriers up to 41%. In nine fluorites its energies lay within 3%, but for the Pbca wall's, which were about 10 mJ/m² (35 to 71%) lower, and its barriers were up to 54% higher. In longer cells GaN's values moved by under 1%, and the energy and barrier of PbTiO₃'s 90° wall by 1.5 and 11%.", "series": ["The 180° wall on (21-30), an IDB* with a kink every 2½ cells, whose step moves those kinks, in bulk ZnO that is strained across its polar axis, changing the biaxial strain"], "lab_check": "No measured barrier or binding energy was found, nor any directly measured wall energy, so those are unchecked. The main method met five of six marks on walls' structure and gap, which were set beforehand. At GaN's (10-10) wall one domain's Ga layers lie 7.5 pm along c from the other's N layers, against a measured 8 ± 1 (7% less), and the wall expands by 4.7 pm, against 0 ± 4, which is the miss (1.7% of the planes' spacing; Labat et al., doi:10.1021/acsnano.5b03857). That plane is lower than (11-20), as is seen. The gap there is unchanged within 0.4%, where luminescence suggests a fall of 0.55% (arXiv:1607.04036). That met its mark only barely, so small changes of a gap shouldn't be trusted. In GaN with 31% Sc, the steps between facing columns are 2% larger for the metals, and 15% smaller for N, than those imaged in a film that its authors modelled at that share (arXiv:2312.08645).", "wall_energy_mJ_per_m2": {"r²SCAN+rVV10": 254.9, "r²SCAN": 229.3, "PBEsol": 220.0, "LDA": 255.9, "HSE06": 197.6}, "barrier_to_one_step_mJ_per_m2": {"r²SCAN+rVV10": 133.5, "r²SCAN": 129.5, "PBEsol": 128.0, "LDA": 143.5, "HSE06": 126.4}, "agreement": "The methods agree on the sign of the wall's energy, and span 23% of the largest value. The methods agree on the sign of the barrier, and span 12% of the largest value.", "frame": "The wall lies in the xy plane, with the domain A above it and B below, and a step moves it upwards, so that B grows. From the non-polar parent, A's cations are shifted against its anions towards +x, and B's towards −x, and at a 90° wall both towards +z as well. A row is a line of atoms along x.", "in_r²SCAN+rVV10": {"single_domain": {"lattice_Å": {"a": 3.129, "c": 5.355}, "tensile_stress_GPa": {"a": -6.8, "c": 0.0}, "change_of_polarisation_as_the_wall_passes_by_Berry_phases_µC_per_cm2": 198.0}, "expansion_across_the_wall_pm": 10, "offset_of_A's_cation_lattice_from_B's_along_x_and_y_pm": [80, -1], "rows_across_the_wall": {"columns": "element, height above the wall (Å), shift along x (Å) from the middle of its three anions in the basal plane and the two along c", "rows": ["Zn -6.5 -0.729", "Zn -5.8 -0.730", "Zn -5.5 -0.730", "Zn -4.8 -0.728", "Zn -4.4 -0.734", "Zn -3.8 -0.732", "Zn -3.4 -0.734", "Zn -2.7 -0.728", "Zn -2.4 -0.730", "Zn -1.7 -0.722", "Zn -1.4 -0.555", "Zn -0.7 -0.547", "Zn -0.3 -0.548", "Zn 0.3 0.548", "Zn 0.7 0.547", "Zn 1.4 0.554", "Zn 1.7 0.722", "Zn 2.4 0.730", "Zn 2.7 0.728", "Zn 3.4 0.734", "Zn 3.8 0.732", "Zn 4.4 0.734", "Zn 4.8 0.728", "Zn 5.5 0.730", "Zn 5.8 0.730", "Zn 6.5 0.728", "Zn 6.8 0.730"]}, "bonds_and_charges": {"about": "An ion's neighbours are the counter-ions within 1.27 times the mean of its three shortest bonds.", "in_a_domain": {"Zn": {"ions_by_number_of_neighbours": {"4": 2}, "shortest_mean_longest_bond_Å": [1.948, 1.948, 1.949], "least_and_most_Bader_charge": [1.29, 1.29]}, "O": {"least_and_most_Bader_charge": [-1.29, -1.29]}}, "within_2.9_Å_of_the_wall": {"Zn": {"ions_by_number_of_neighbours": {"4": 12}, "shortest_mean_longest_bond_Å": [1.908, 1.943, 2.002], "least_and_most_Bader_charge": [1.29, 1.3]}, "O": {"least_and_most_Bader_charge": [-1.3, -1.29]}}, "the_same_at_the_top_of_the_step": {"Zn": {"ions_by_number_of_neighbours": {"3": 1, "4": 10}, "shortest_mean_longest_bond_Å": [1.888, 1.941, 2.093], "least_and_most_Bader_charge": [1.28, 1.3]}, "O": {"least_and_most_Bader_charge": [-1.31, -1.29]}}}, "step": {"wall's_area_in_the_cell_Å2": 44.3, "images'_energies_meV": [0, 51, 252, 369, 328, 369, 268, 71, 0], "share_of_the_step's_dipole_by_formal_charges": [0.0, 0.07, 0.19, 0.35, 0.48, 0.65, 0.8, 0.92, 1.0], "furthest_move": "Zn, by 0.70 Å", "order": "The cell's 2 moving rows go one after another.", "field_that_would_tilt_every_image_below_the_start_to_first_order_MV_per_cm": 23.0}}, "in_r²SCAN": {"lattice_Å": {"a": 3.139, "c": 5.366}, "tensile_stress_GPa": {"a": -7.0, "c": 0.0}, "change_of_polarisation_as_the_wall_passes_by_Berry_phases_µC_per_cm2": 196.0}, "in_PBEsol": {"lattice_Å": {"a": 3.133, "c": 5.367}, "tensile_stress_GPa": {"a": -6.7, "c": 0.0}, "change_of_polarisation_as_the_wall_passes_by_Berry_phases_µC_per_cm2": 197.4}, "band_edges": {"about": "On the k-mesh, with the potentials lined up in the middles of the domains.", "r²SCAN+rVV10": {"gap_of_a_single_domain_eV": 1.168, "gap_of_the_cell_with_walls_eV": 1.163, "shifts_of_its_valence_and_conduction_edges_eV": [0.05, 0.04]}, "HSE06": {"gap_of_a_single_domain_eV": 2.498, "gap_of_the_cell_with_walls_eV": 2.51, "shifts_of_its_valence_and_conduction_edges_eV": [0.03, 0.05]}}, "structure_in_r²SCAN+rVV10": {"about": "The atoms within 5.5 Å of the plane where the domains were joined, in Å.", "cell": [[5.355, 0.0, 0.0], [0.0, 8.279, 0.0], [0.0, 2.926, 27.845]], "atoms": ["Zn -0.476 0.004 -4.817", "O 2.929 0.003 -4.819", "Zn 2.196 1.778 -4.493", "O 0.251 1.781 -4.489", "Zn -0.479 5.330 -3.805", "O 2.929 5.325 -3.805", "Zn 2.197 7.095 -3.459", "O 0.252 7.098 -3.453", "Zn -0.475 2.371 -2.776", "O 2.935 2.375 -2.788", "Zn 2.202 4.142 -2.434", "O 0.258 4.142 -2.441", "Zn -0.469 7.696 -1.734", "O 2.941 7.687 -1.749", "Zn 2.241 1.177 -1.454", "O 0.240 1.182 -1.441", "Zn -0.428 4.764 -0.750", "O 2.925 4.745 -0.750", "Zn 2.251 6.495 -0.397", "O 0.248 6.511 -0.390", "Zn 0.267 1.783 0.402", "O 2.269 1.766 0.395", "Zn 2.945 3.515 0.750", "O -0.407 3.533 0.751", "Zn 0.276 7.100 1.459", "O 2.277 7.095 1.446", "Zn 2.986 0.582 1.739", "O -0.423 0.590 1.753", "Zn 0.316 4.137 2.434", "O 2.260 4.137 2.441", "Zn 2.992 5.907 2.782", "O -0.418 5.903 2.793", "Zn 0.320 1.183 3.464", "O 2.266 1.179 3.459", "Zn 2.996 2.949 3.804", "O -0.412 2.953 3.805", "Zn 0.321 6.499 4.499", "O 2.266 6.497 4.494", "Zn 2.993 8.274 4.822", "O -0.412 8.274 4.824"]}, "run_times": ["r²SCAN+rVV10 relaxation of the unit cell in our DFT code, with starts or steps proposed by the learned potential PET-MAD, and its Berry phases, 2 runs (4 atoms): 22 to 23 s each on 8 vCPUs (AMD EPYC).", "r²SCAN+rVV10 relaxations and elastic bands of a clean wall in our DFT code, with starts or steps proposed by the learned potential PET-MAD (108 atoms): 927 s on 8 vCPUs (AMD EPYC).", "r²SCAN+rVV10 single points in our DFT code, with a search for lower electronic states (108 atoms): 110 s on 8 vCPUs (AMD EPYC).", "LDA relaxation of the unit cell in our DFT code, with starts or steps proposed by the learned potential PET-MAD, and its Berry phases, 2 runs (4 atoms): 22 to 41 s each on 8 vCPUs (AMD EPYC).", "LDA single points in our DFT code, with a search for lower electronic states (108 atoms): 98 s on 8 vCPUs (AMD EPYC).", "HSE06 relaxation of the unit cell in our DFT code, with starts or steps proposed by the learned potential PET-MAD, 2 runs (4 atoms): 25 to 36 s each on 8 vCPUs (AMD EPYC).", "HSE06 single points in our DFT code, with a search for lower electronic states (108 atoms): 43 s on one H200.", "r²SCAN relaxation of the unit cell in our DFT code, with starts or steps proposed by the learned potential PET-MAD, and its Berry phases, 2 runs (4 atoms): 23 s each on 8 vCPUs (AMD EPYC).", "r²SCAN relaxations and elastic bands of a clean wall in our DFT code, with starts or steps proposed by the learned potential PET-MAD (108 atoms): 1,090 s on 8 vCPUs (AMD EPYC).", "r²SCAN single points in our DFT code, with a search for lower electronic states (108 atoms): 121 s on 8 vCPUs (AMD EPYC).", "PBEsol relaxation of the unit cell in our DFT code, with starts or steps proposed by the learned potential PET-MAD, and its Berry phases, 2 runs (4 atoms): 19 to 30 s each on 8 vCPUs (AMD EPYC).", "PBEsol relaxations and elastic bands of a clean wall in our DFT code, with starts or steps proposed by the learned potential PET-MAD (108 atoms): 920 s on 8 vCPUs (AMD EPYC).", "PBEsol single points in our DFT code, with a search for lower electronic states (108 atoms): 73 s on 8 vCPUs (AMD EPYC)."]}